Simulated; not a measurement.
{"material": "amorphous Nb₀.₈Ba₀.₂O₂.₂ on monolayer WS₂", "family": "amorphous insulators on monolayer channels", "design": {"channel": "WS2", "host": "Nb", "guest": "Ba", "share": 0.2, "nitrogen": 0}, "what": "one periodic stack of amorphous Nb₀.₈Ba₀.₂O₂.₂ and monolayer WS₂, with two interfaces", "formula": "Ba7Nb28W12H8O81S24", "method": "A stack is periodic, with one perfect trigonal prismatic sheet of 12 formula units between the two faces of a film of the insulator. The film was melted and quenched alone by the learned potential PET-MAD, with every mass set to 25 u, and four hydrogens on each face, which extra anions balance (two H₂O in an oxide). Restraints kept it within 21 Å, the anions apart, and each hydrogen on an anion near its face. That potential, with D3's dispersion, laid the sheet on the film and set the stack's height. Then r²SCAN+rVV10 relaxed its atoms for up to about eight steps at Γ, and r²SCAN at one other k-point lined up the sheet and the film's middle by the potentials at their atoms. The insulator's edges are medians over 6 cells of the glass alone, which PET-MAD quenched and r²SCAN relaxed. They are from PBE0 with 1/ε∞ of exact exchange, in one snapshot of PET-MAD's zero-point and 300 K vibrations. The sheet is cut from the 2H crystal, as r²SCAN+rVV10 relaxes that. Its edges are the free sheet's in HSE06, each moved as spin–orbit coupling moves r²SCAN's. The code is our DFT code, but for the crystal, the spin–orbit shifts and the glass's ε∞, which are VASP's.", "check_against_measurements": {"summary": "This method failed its check, against 20 barriers for holes by photoemission on MoS₂ and WS₂ of one or more layers. A change of insulator was 1.31 eV off (root mean square), where 0.5 was allowed and predicting no change gives 1.28. The values were 1.0 eV off, and the worst, one each of TiO₂ and ZnO, 2.5 eV. Three changes of channel on silica were 0.95 eV off, against 0.57. Six conduction edges by internal photoemission were from 0.4 eV too low to 1.4 eV too high. These figures are from before hydrogen was tethered to the anions in the melt. The channel's gap, which the barrier for electrons subtracts, is unchecked, as are the density, the permittivity and the bonds.", "properties": {}}, "caveats": ["The barriers rest on the dipoles of the film's faces, which the potential and the assumed amount of hydrogen set, and the standard errors leave that out. The potential feels no long-range field, and nothing keeps a film unpolarised. So a stack's barriers are for the film's middle, between faces whose own can differ by 2 eV. An insulator that is grown on a sheet may meet it quite differently, and its screening of the sheet's gap isn't included.", "A stack has a gap if r²SCAN gives it over 0.3 eV at its one k-point. The others are averaged in, and the mean is unsound if they are the majority.", "By our own rule, a cell is partly crystallised if its cations' strongest Bragg peak is over half a perfect crystal's. Glassy ones have 0.15 to 0.4 of it, and some lie between.", "The hybrid's gaps of these glasses can miss those of real films by about 2 eV either way. Silica's is 9.9 eV against a measured 8.9 (Afanas'ev and Stesmans, 2000).", "The quick quench leaves defects in some films, such as molecules of water, or silicon with under four anions."], "this_stack": {"electron_barrier_ev": 0.106, "hole_barrier_ev": 3.246, "r2scan_gap_at_one_k_point_ev": 1.637}, "mean_of_all_stacks": {"electron_barrier_ev": 0.543, "hole_barrier_ev": 2.809, "percent_with_a_gap": 100.0}, "partly_crystallised": false, "strongest_bragg_peak_of_the_cations": 0.221, "closest_pair_across_without_hydrogen": {"atoms": "S–O", "angstrom": 3.06}, "hydrogens_on_no_anion": 0, "oxygens_with_two_or_more_hydrogens": 1, "quench_ps": 15.0, "structure_from_learned_potential": {"lattice_angstrom": [[10.97, 0.0, 0.0], [-5.485, 9.5, 0.0], [0.0, 0.0, 26.494]], "sites_fractional": [["W", 0.1581, 0.6877, 0.0633], ["S", 0.8261, 0.3541, 0.0031], ["S", 0.8244, 0.3545, 0.1211], ["W", 0.3247, 0.0203, 0.0626], ["S", 0.9934, 0.6879, 0.0032], ["S", 0.9907, 0.688, 0.1214], ["W", 0.1582, 0.1876, 0.0625], ["S", 0.8245, 0.8545, 0.0028], ["S", 0.8254, 0.8548, 0.121], ["W", 0.3254, 0.5208, 0.063], ["S", 0.992, 0.1884, 0.0036], ["S", 0.9913, 0.1872, 0.1214], ["W", 0.4916, 0.8547, 0.0629], ["S", 0.1593, 0.5224, 0.0047], ["S", 0.1584, 0.5206, 0.122], ["W", 0.492, 0.3541, 0.0621], ["S", 0.1587, 0.0217, 0.0037], ["S", 0.1565, 0.0195, 0.1206], ["W", 0.6587, 0.6878, 0.0621], ["S", 0.3248, 0.3546, 0.0036], ["S", 0.3256, 0.3534, 0.1214], ["W", 0.8248, 0.0209, 0.0621], ["S", 0.4909, 0.688, 0.004], ["S", 0.4927, 0.6882, 0.1217], ["W", 0.6581, 0.1874, 0.062], ["S", 0.3237, 0.8527, 0.0044], ["S", 0.3251, 0.855, 0.122], ["W", 0.8253, 0.5211, 0.0619], ["S", 0.4907, 0.1866, 0.0031], ["S", 0.4917, 0.1875, 0.1209], ["W", 0.9909, 0.8536, 0.0618], ["S", 0.6579, 0.5207, 0.0029], ["S", 0.6592, 0.5216, 0.1206], ["W", 0.9917, 0.3543, 0.0627], ["S", 0.6576, 0.0199, 0.0033], ["S", 0.6589, 0.022, 0.1213], ["O", 0.1715, 0.9544, 0.8919], ["O", 0.9291, 0.1376, 0.5098], ["O", 0.6035, 0.2149, 0.4052], ["O", 0.2689, 0.4811, 0.6667], ["O", 0.2876, 0.4245, 0.3997], ["Ba", 0.3842, 0.1777, 0.7432], ["Nb", 0.5162, 0.2615, 0.3462], ["O", 0.9875, 0.814, 0.5289], ["O", 0.8194, 0.3194, 0.4813], ["O", 0.6676, 0.3399, 0.3034], ["O", 0.456, 0.1254, 0.6398], ["O", 0.1729, 0.6066, 0.5858], ["O", 0.4592, 0.9989, 0.2379], ["Nb", 0.0562, 0.6927, 0.5593], ["O", 0.6597, 0.2576, 0.7441], ["O", 0.0516, 0.0107, 0.4689], ["O", 0.1439, 0.6345, 0.6864], ["Nb", 0.6037, 0.84, 0.4064], ["Nb", 0.4385, 0.1411, 0.4652], ["Nb", 0.9358, 0.9762, 0.5342], ["O", 0.3793, 0.7758, 0.8328], ["O", 0.1845, 0.8187, 0.251], ["O", 0.586, 0.6487, 0.4018], ["O", 0.7566, 0.1665, 0.2875], ["O", 0.9728, 0.0403, 0.8982], ["Nb", 0.0451, 0.1307, 0.6373], ["O", 0.4339, 0.954, 0.9023], ["O", 0.8562, 0.7559, 0.8527], ["O", 0.5389, 0.0607, 0.488], ["O", 0.2604, 0.9118, 0.5876], ["O", 0.2493, 0.934, 0.7044], ["Nb", 0.3035, 0.0181, 0.2739], ["O", 0.7613, 0.5605, 0.6583], ["Ba", 0.6788, 0.5707, 0.5472], ["O", 0.0871, 0.7574, 0.8114], ["O", 0.4236, 0.8361, 0.6529], ["Ba", 0.1578, 0.553, 0.4222], ["O", 0.4573, 0.0605, 0.3256], ["Nb", 0.2517, 0.8298, 0.6543], ["O", 0.0912, 0.3096, 0.5943], ["O", 0.4453, 0.7647, 0.4432], ["Nb", 0.7889, 0.6851, 0.3848], ["O", 0.2869, 0.1168, 0.2195], ["O", 0.1688, 0.7045, 0.3498], ["O", 0.26, 0.2187, 0.6508], ["O", 0.9185, 0.257, 0.781], ["O", 0.3769, 0.0002, 0.8131], ["O", 0.6662, 0.9037, 0.863], ["O", 0.1304, 0.3816, 0.9033], ["Nb", 0.8896, 0.6433, 0.8038], ["O", 0.2006, 0.5112, 0.8058], ["O", 0.9027, 0.7209, 0.7316], ["Nb", 0.2443, 0.8566, 0.8582], ["O", 0.3438, 0.1309, 0.5237], ["O", 0.0123, 0.0355, 0.6989], ["O", 0.032, 0.7326, 0.6306], ["Nb", 0.0996, 0.8672, 0.4609], ["O", 0.0075, 0.257, 0.6845], ["Ba", 0.6647, 0.0786, 0.6676], ["O", 0.9982, 0.781, 0.4046], ["O", 0.1776, 0.6798, 0.8958], ["O", 0.672, 0.1705, 0.842], ["Nb", 0.3302, 0.1315, 0.5975], ["Nb", 0.6948, 0.6311, 0.7162], ["Nb", 0.9338, 0.5805, 0.6839], ["O", 0.5277, 0.3738, 0.22], ["O", 0.5749, 0.3488, 0.4804], ["O", 0.899, 0.5348, 0.5511], ["Nb", 0.7857, 0.312, 0.7947], ["Nb", 0.8752, 0.3634, 0.3173], ["Nb", 0.7506, 0.1269, 0.5017], ["O", 0.9057, 0.5023, 0.7503], ["O", 0.1153, 0.0579, 0.5817], ["O", 0.4532, 0.34, 0.5882], ["Ba", 0.386, 0.6816, 0.7404], ["O", 0.9152, 0.4208, 0.6481], ["Nb", 0.1027, 0.4526, 0.6336], ["Nb", 0.2412, 0.5572, 0.8697], ["O", 0.3518, 0.213, 0.3101], ["O", 0.5049, 0.4607, 0.6991], ["Nb", 0.0188, 0.1706, 0.7502], ["O", 0.8593, 0.6788, 0.3219], ["O", 0.1502, 0.7322, 0.4924], ["O", 0.1933, 0.2494, 0.7707], ["O", 0.682, 0.573, 0.7828], ["O", 0.8053, 0.8603, 0.3848], ["O", 0.9709, 0.5265, 0.2796], ["O", 0.6328, 0.8857, 0.2429], ["O", 0.3822, 0.2464, 0.4117], ["Nb", 0.7376, 0.3994, 0.4381], ["O", 0.8701, 0.4432, 0.3821], ["O", 0.6838, 0.0697, 0.5641], ["Nb", 0.5874, 0.9995, 0.2838], ["O", 0.6199, 0.4559, 0.3823], ["Ba", 0.4585, 0.7888, 0.5497], ["O", 0.4251, 0.5906, 0.8881], ["O", 0.5016, 0.6042, 0.6053], ["Nb", 0.5443, 0.9677, 0.8286], ["O", 0.7565, 0.8418, 0.5234], ["O", 0.8772, 0.011, 0.6046], ["Ba", 0.1155, 0.1465, 0.3711], ["Nb", 0.8469, 0.924, 0.8548], ["Nb", 0.0634, 0.7318, 0.3066], ["O", 0.5832, 0.9602, 0.7634], ["O", 0.7155, 0.0047, 0.4438], ["O", 0.9085, 0.0049, 0.7916], ["O", 0.1389, 0.9414, 0.3185], ["O", 0.834, 0.4752, 0.8394], ["O", 0.2789, 0.9781, 0.4337], ["O", 0.0042, 0.3206, 0.3396], ["Nb", 0.4091, 0.4388, 0.6386], ["O", 0.4435, 0.5093, 0.491], ["O", 0.5591, 0.8864, 0.3438], ["Nb", 0.4493, 0.4522, 0.4287], ["O", 0.7952, 0.5922, 0.4506], ["O", 0.6528, 0.766, 0.7101], ["H", 0.5987, 0.8471, 0.2098], ["H", 0.592, 0.3744, 0.2455], ["H", 0.3576, 0.2174, 0.2166], ["H", 0.5487, 0.4697, 0.2173], ["H", 0.5061, 0.6816, 0.8814], ["H", 0.0819, 0.2822, 0.8959], ["H", 0.456, 0.0428, 0.9173], ["H", 0.1102, 0.9932, 0.8996]]}, "structure_after_r2scan": {"lattice_angstrom": [[10.97, 0.0, 0.0], [-5.485, 9.5, 0.0], [0.0, 0.0, 26.494]], "sites_fractional": [["W", 0.1228, 0.6925, 0.064], ["S", 0.7908, 0.3593, 0.0035], ["S", 0.7891, 0.3591, 0.1223], ["W", 0.2893, 0.0252, 0.0635], ["S", 0.9575, 0.6927, 0.0037], ["S", 0.9552, 0.6922, 0.1225], ["W", 0.1228, 0.1926, 0.0633], ["S", 0.7897, 0.8593, 0.0033], ["S", 0.7886, 0.8584, 0.1219], ["W", 0.2896, 0.5256, 0.0633], ["S", 0.9567, 0.1933, 0.004], ["S", 0.956, 0.192, 0.1226], ["W", 0.4559, 0.8594, 0.0633], ["S", 0.1227, 0.5264, 0.0047], ["S", 0.1232, 0.5254, 0.1229], ["W", 0.4561, 0.3586, 0.0625], ["S", 0.1231, 0.0262, 0.0045], ["S", 0.1216, 0.0247, 0.1223], ["W", 0.6223, 0.693, 0.0623], ["S", 0.2893, 0.359, 0.0038], ["S", 0.2905, 0.3589, 0.1224], ["W", 0.79, 0.026, 0.0629], ["S", 0.4547, 0.6929, 0.0035], ["S", 0.4568, 0.6929, 0.1223], ["W", 0.6238, 0.1926, 0.0626], ["S", 0.288, 0.8579, 0.0048], ["S", 0.29, 0.8596, 0.1231], ["W", 0.7903, 0.5259, 0.0626], ["S", 0.4557, 0.191, 0.0035], ["S", 0.4577, 0.1926, 0.1215], ["W", 0.9557, 0.8585, 0.0629], ["S", 0.6231, 0.5258, 0.0032], ["S", 0.6234, 0.5269, 0.121], ["W", 0.9564, 0.3591, 0.0635], ["S", 0.6233, 0.0252, 0.0037], ["S", 0.6236, 0.0266, 0.1221], ["O", 0.1705, 0.9441, 0.894], ["O", 0.9413, 0.1301, 0.5083], ["O", 0.6179, 0.214, 0.407], ["O", 0.2717, 0.4709, 0.6683], ["O", 0.2986, 0.4223, 0.3983], ["Ba", 0.3757, 0.1601, 0.7453], ["Nb", 0.5324, 0.2597, 0.3472], ["O", 0.003, 0.8134, 0.5274], ["O", 0.838, 0.3177, 0.4817], ["O", 0.6825, 0.3445, 0.3046], ["O", 0.4221, 0.0816, 0.6458], ["O", 0.1832, 0.6004, 0.5846], ["O", 0.4718, 0.9906, 0.2388], ["Nb", 0.0726, 0.6931, 0.5591], ["O", 0.6567, 0.2557, 0.7427], ["O", 0.0669, 0.0067, 0.467], ["O", 0.155, 0.6332, 0.6848], ["Nb", 0.618, 0.8403, 0.4056], ["Nb", 0.4553, 0.1404, 0.4651], ["Nb", 0.9467, 0.9676, 0.5322], ["O", 0.3813, 0.771, 0.8326], ["O", 0.2008, 0.8158, 0.2536], ["O", 0.5979, 0.6471, 0.3992], ["O", 0.7696, 0.1711, 0.2883], ["O", 0.9764, 0.0507, 0.8984], ["Nb", 0.0532, 0.1315, 0.6368], ["O", 0.4372, 0.9485, 0.9026], ["O", 0.8656, 0.7615, 0.8549], ["O", 0.5511, 0.0579, 0.491], ["O", 0.2733, 0.9113, 0.5812], ["O", 0.246, 0.9082, 0.712], ["Nb", 0.3194, 0.0159, 0.2757], ["O", 0.7858, 0.5781, 0.6558], ["Ba", 0.689, 0.5649, 0.5495], ["O", 0.0857, 0.7488, 0.8136], ["O", 0.4304, 0.8285, 0.6523], ["Ba", 0.1628, 0.5433, 0.4226], ["O", 0.4768, 0.063, 0.3257], ["Nb", 0.2734, 0.8492, 0.653], ["O", 0.0979, 0.3068, 0.5943], ["O", 0.46, 0.7609, 0.4427], ["Nb", 0.8004, 0.681, 0.3856], ["O", 0.2984, 0.1137, 0.2225], ["O", 0.1869, 0.7049, 0.3515], ["O", 0.2652, 0.2187, 0.6488], ["O", 0.9129, 0.2511, 0.7786], ["O", 0.3747, 0.9932, 0.8144], ["O", 0.6708, 0.903, 0.8612], ["O", 0.1413, 0.3813, 0.9024], ["Nb", 0.8876, 0.6462, 0.8046], ["O", 0.1924, 0.5078, 0.8042], ["O", 0.9221, 0.7289, 0.7311], ["Nb", 0.2445, 0.8479, 0.8599], ["O", 0.3535, 0.1352, 0.5215], ["O", 0.0267, 0.0397, 0.6987], ["O", 0.057, 0.7422, 0.6294], ["Nb", 0.1177, 0.8657, 0.4595], ["O", 0.003, 0.2488, 0.6828], ["Ba", 0.6722, 0.0668, 0.6709], ["O", 0.014, 0.7739, 0.4042], ["O", 0.1865, 0.6734, 0.8962], ["O", 0.6687, 0.1681, 0.8402], ["Nb", 0.3325, 0.126, 0.5946], ["Nb", 0.717, 0.6526, 0.7104], ["Nb", 0.9569, 0.5935, 0.6869], ["O", 0.5126, 0.3799, 0.2284], ["O", 0.5942, 0.3447, 0.4837], ["O", 0.9121, 0.537, 0.5508], ["Nb", 0.7822, 0.3098, 0.7932], ["Nb", 0.8888, 0.3649, 0.3179], ["Nb", 0.7651, 0.1249, 0.5025], ["O", 0.907, 0.5009, 0.7502], ["O", 0.13, 0.0566, 0.581], ["O", 0.4745, 0.3288, 0.5943], ["Ba", 0.3897, 0.6754, 0.7407], ["O", 0.9267, 0.428, 0.6492], ["Nb", 0.1089, 0.452, 0.6343], ["Nb", 0.2493, 0.553, 0.8671], ["O", 0.3671, 0.2109, 0.3125], ["O", 0.5242, 0.478, 0.6975], ["Nb", 0.0233, 0.1725, 0.75], ["O", 0.8728, 0.682, 0.3231], ["O", 0.167, 0.7315, 0.492], ["O", 0.1997, 0.2574, 0.7687], ["O", 0.6954, 0.6066, 0.7793], ["O", 0.8201, 0.8583, 0.3897], ["O", 0.9859, 0.5288, 0.2813], ["O", 0.6744, 0.9033, 0.2422], ["O", 0.3989, 0.2482, 0.413], ["Nb", 0.7538, 0.4001, 0.4405], ["O", 0.8819, 0.4438, 0.3831], ["O", 0.7022, 0.0706, 0.5655], ["Nb", 0.6072, 0.9982, 0.2819], ["O", 0.6355, 0.4555, 0.3848], ["Ba", 0.4651, 0.7856, 0.5475], ["O", 0.4344, 0.5754, 0.8747], ["O", 0.4935, 0.5884, 0.6009], ["Nb", 0.5451, 0.9633, 0.8292], ["O", 0.7663, 0.8368, 0.521], ["O", 0.8922, 0.9997, 0.6026], ["Ba", 0.1292, 0.1452, 0.3698], ["Nb", 0.8549, 0.9293, 0.8554], ["Nb", 0.0798, 0.7313, 0.3087], ["O", 0.5802, 0.9539, 0.7632], ["O", 0.725, 0.0054, 0.4432], ["O", 0.9185, 0.0053, 0.7913], ["O", 0.1563, 0.9411, 0.3204], ["O", 0.818, 0.4721, 0.8371], ["O", 0.298, 0.9784, 0.4326], ["O", 0.0167, 0.3229, 0.3421], ["Nb", 0.4155, 0.4334, 0.6398], ["O", 0.457, 0.5052, 0.4899], ["O", 0.5754, 0.8857, 0.3423], ["Nb", 0.4614, 0.453, 0.4269], ["O", 0.811, 0.5925, 0.4523], ["O", 0.6793, 0.7886, 0.6976], ["H", 0.6663, 0.8551, 0.2108], ["H", 0.5931, 0.3855, 0.2459], ["H", 0.3699, 0.2164, 0.2206], ["H", 0.5507, 0.438, 0.1985], ["H", 0.5169, 0.6683, 0.8742], ["H", 0.0882, 0.2799, 0.8988], ["H", 0.4577, 0.0378, 0.9169], ["H", 0.12, 0.991, 0.9053]]}, "definitions": "The barrier for holes is the channel's valence edge less the insulator's, and that for electrons is the insulator's conduction edge less the channel's. By our own rule, the glass's valence edge passes over one filled level for every 20 anions, which in oxides usually puts it 0.2 to 0.7 eV under the highest, and with nitrogen can put it further. Its conduction edge passes over up to as many empty levels that are spread over fewer than ten atoms.", "run_times": ["r²SCAN and HSE06 on the channel in our DFT code, 2 runs (3 to 12 atoms): 22 to 28 s each on 16 vCPUs (AMD EPYC, Intel Xeon).", "melt, quench and vibrations of the glass with PET-MAD, 6 runs (96 atoms): 2,030 to 2,293 s each on 4 vCPUs (AMD EPYC).", "r²SCAN relaxation of the glass in our DFT code, 6 runs (96 atoms): 212 to 888 s each on 16 vCPUs (AMD EPYC, Intel Xeon).", "levels of the glass in our DFT code, once with HSE06 and twice with dielectric-dependent PBE0, 6 runs (96 atoms): 299 to 425 s each on 16 vCPUs (AMD EPYC).", "melt and quench of the film with PET-MAD, 16 runs (124 atoms): 1,020 to 2,087 s each on 4 vCPUs (AMD EPYC, Intel Xeon).", "relaxation of the sheet on the film with PET-MAD and D3, 16 runs (160 atoms): 394 to 878 s each on 4 vCPUs (AMD EPYC).", "r²SCAN+rVV10 relaxation of the stack in our DFT code, 16 runs (160 atoms): 66 to 257 s each on 16 vCPUs (AMD EPYC, Intel Xeon)."]}